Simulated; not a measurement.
{"formula": "WPd3", "space_group": "Pmmn", "property": "electric field gradients and quadrupole couplings", "method": {"name": "r²SCAN", "program": "our DFT code", "known_error": "In our tests on 74 crystals, 83 quadrupole couplings of various elements lay typically 10% from the measured ones, and within 25% four times in five, though small ones can be far off."}, "notes": ["The gradients are for atoms at rest. Vzz is the tensor's principal value of largest size. A coupling is the size of eQVzz/h, for the isotope's tabulated quadrupole moment Q (Stone, IAEA, INDC(NDS)-0833, 2021). A site's number counts its element's sites in the structure's order.", "Spin–orbit coupling is left out, which can move the gradients at and beside W. In our tests it moved some heavy elements' by next to nothing, and Bi's in Bi₂Se₃ by over half.", "We haven't compared a gradient at W with measurement, so the known error doesn't cover it."], "caution": "Some of these results are doubtful; see the notes after them.", "values": {"sites": {"W": {"Vzz_1e21_V_per_m2": 5.82, "asymmetry": 0.67}, "Pd1": {"Vzz_1e21_V_per_m2": -4.83, "asymmetry": 0.89, "Vzz_axis": "along c", "isotope": "105Pd", "quadrupole_coupling_size_MHz": 77.0, "highest_NQR_line_MHz": 20.7}, "Pd2": {"Vzz_1e21_V_per_m2": 0.76, "asymmetry": 0.04, "Vzz_axis": "at 46° to its shortest bond (to Pd)", "isotope": "105Pd", "quadrupole_coupling_size_MHz": 12.2, "highest_NQR_line_MHz": 3.66}}}, "structure": {"origin_choice": 2, "cell": {"a": 4.552, "b": 5.404, "c": 4.814}, "sites": [["W", "2a", 0.25, 0.25, 0.1589], ["Pd", "2b", 0.25, 0.75, 0.15], ["Pd", "4e", 0.25, 0, 0.6619]], "relaxed_in": "r²SCAN", "starting_structure": "a calculated one from the Alexandria database"}, "ground_state": {"method": "r²SCAN", "program": "our DFT code", "energy_above_hull_meV_per_atom": 77, "magnetic_order": "none"}, "notes_on_the_results": {"notes": ["By Löwdin's projections, Pd1's d orbitals hold 9.18 electrons, and dxy + dx²−y² − (dxz + dyz)/2 − dz² is −0.07, with z along the axis of Vzz; Pd2's d orbitals hold 9.19 electrons, and dxy + dx²−y² − (dxz + dyz)/2 − dz² is +0.05, with z along the axis of Vzz. These counts move charge from anions to cations, so they compare only between sites with like neighbours, and to about 0.03 electron. A positive imbalance makes Vzz more positive, but uneven p orbitals, which aren't counted, often outweigh it.", "The gradient at Pd1 and Pd2 is what is left of large parts that cancel. In our repeats of gradients over 0.3 × 10²¹ V/m² that passed our other checks, our DFT code's and VASP's sizes differed by over a quarter at 3 of 36 sites of Pd and 12 of 55 of Pt.", "At W, a coarser mesh of k-points may change the gradient by up to a quarter, or by 0.04 × 10²¹ V/m² where it is small.", "Where the asymmetry is near 1, Vzz's sign and axis say little."]}, "run_times": {"this_property": ["Our DFT code, r²SCAN single point with electric field gradients, 2 runs (8 atoms): 15 s (1,584 k-points) and 35 s (3,380 k-points) on 16 vCPUs (Intel Xeon).", "Our DFT code, r²SCAN single point (8 atoms, 700 k-points): 66 s on 4 vCPUs (Intel Xeon).", "Together these used 18 vCPU-minutes."]}}